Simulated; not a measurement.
{"formula": "CsAg2SbCl6", "space_group": "R3", "property": "effective masses", "method": {"name": "r²SCAN+rVV10 without spin–orbit coupling or phonons, as the bare bands' conductivity masses, averaged over each edge's carriers at 300 K", "program": "The DFT code and BoltzTraP2 26.3.1", "known_error": "In our tests against HSE06 with spin–orbit coupling, r²SCAN's mean masses were 8% off for the electrons of 12 semiconductors and 13% off for the holes of nine, which were mostly too light."}, "notes": ["A carrier's mass is the harmonic mean over directions.", "The distance to the next band is the least at one k-point, among the states within 0.1 eV of the edge.", "Spin–orbit coupling on its heavy atoms can change the masses markedly.", "Coordinates of k are in the reciprocal axes of the conventional cell.", "The remaining notes are on the crystal's structure and ground state.", "r²SCAN+rVV10 puts Cu's and Ag's filled d levels too high, so such a compound's gap is typically 1 to 2 eV too narrow, and can close.", "With spin–orbit coupling a gap in r²SCAN+rVV10 is usually too narrow, so it needn't be nearer the real one than the gap without."], "caution": "Some of these results are doubtful; see the notes after them.", "structure": {"cell": {"a": 7.142, "c": 19.058}, "sites": [["Cs", "3a", 0, 0, 0], ["Ag", "3a", 0, 0, 0.2088], ["Ag", "3a", 0, 0, 0.7458], ["Sb", "3a", 0, 0, 0.5496], ["Cl", "9b", 0.0078, 0.3474, 0.4779], ["Cl", "9b", 0.1368, 0.7876, 0.3024]], "relaxed_in": "r²SCAN+rVV10", "starting_structure": "a calculated one from the Alexandria database"}, "values": {"electron_mass_mₑ": 1.9, "electron_masses_by_direction_mₑ": {"in the ab plane": 1.4, "along c": 5.4}, "electron_density_of_states_mass_mₑ": 3.1, "effective_density_of_conduction_states_at_300_K_per_cm3": 1.4e+20, "conduction_bottom_at": "Γ", "distance_to_the_next_conduction_band_eV": 0.22, "hole_mass_mₑ": 1.8, "hole_masses_by_direction_mₑ": {"in the ab plane": 2.1, "along c": 1.4}, "hole_density_of_states_mass_mₑ": 6.5, "effective_density_of_valence_states_at_300_K_per_cm3": 4.2e+20, "valence_top_at": "zone-boundary point k = (0, 0.5, 1)", "distance_to_the_next_valence_band_eV": 0.0}, "ground_state": {"method": "r²SCAN+rVV10", "program": "dft", "energy_above_hull_meV_per_atom": 57, "magnetic_order": "none"}, "notes_on_the_results": {"notes": ["HSE06 puts the conduction bottom at zone-boundary point k = (0, 0, 1.5), so the electrons' masses may differ from these.", "With spin–orbit coupling the conduction bottom is at a point near k = (0, 0, 0.75), so the electrons' masses may differ from these."]}, "run_times": {"this_property": ["r²SCAN+rVV10 single point with band energies, 2 runs (10 atoms, 50 k-points): 12 s (bands at 17 k-points) and 20 s (bands at 40 k-points) on 4 vCPUs (Intel Xeon).", "r²SCAN+rVV10 single point with band energies, 4 runs (10 atoms, 50 k-points): from 15 s to 27 s (both of those: bands at 320 k-points) on 16 vCPUs, summing to 86 s.", "BoltzTraP2, band interpolation and Boltzmann transport (10 atoms, 5 bands, 565 irreducible k-points): 24 s on 4 vCPUs (AMD EPYC).", "Together these used 27 vCPU-minutes."]}}